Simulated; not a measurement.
{"formula": "Ti4Ru3Pt", "space_group": "Pmmm", "property": "electric field gradients and quadrupole couplings", "method": {"name": "r²SCAN", "program": "dft", "known_error": "These runs use's own PAW data, which differ from the ground state's."}, "notes": ["The gradients are for atoms at rest. Vzz is the tensor's principal value of largest size. A coupling is the size of eQVzz/h, for the isotope's tabulated quadrupole moment Q (Stone, IAEA, INDC(NDS)-0833, 2021). A site's number counts its element's sites in the structure's order.", "Spin–orbit coupling is left out, which can move the gradients at and beside Pt. In our tests it moved some heavy elements' by next to nothing, and Bi's in Bi₂Se₃ by over half.", "We haven't compared a gradient at Pt with measurement, so the known error doesn't cover it."], "values": {"sites": {"Ti1": {"Vzz_1e21_V_per_m2": 0.57, "asymmetry": 0.02, "isotope": "49Ti", "quadrupole_coupling_size_MHz": 3.42, "highest_NQR_line_MHz": 0.732}, "Ti2": {"Vzz_1e21_V_per_m2": -0.66, "asymmetry": 0.39, "isotope": "49Ti", "quadrupole_coupling_size_MHz": 3.95, "highest_NQR_line_MHz": 0.833}, "Ti3": {"Vzz_1e21_V_per_m2": -0.15, "asymmetry": 0.79, "isotope": "49Ti", "quadrupole_coupling_size_MHz": 0.869, "highest_NQR_line_MHz": 0.174}, "Ru1": {"Vzz_1e21_V_per_m2": -2.31, "asymmetry": 0.48, "isotope": "101Ru", "quadrupole_coupling_size_MHz": 25.7, "highest_NQR_line_MHz": 7.4}, "Ru2": {"Vzz_1e21_V_per_m2": -0.96, "asymmetry": 0.7, "isotope": "101Ru", "quadrupole_coupling_size_MHz": 10.7, "highest_NQR_line_MHz": 2.97}, "Pt": {"Vzz_1e21_V_per_m2": 5.2, "asymmetry": 0.22, "Vzz_axis": "along a"}}}, "structure": {"cell": {"a": 3.129, "b": 4.347, "c": 8.643}, "sites": [["Ti", "1a", 0, 0, 0], ["Ti", "1c", 0, 0, 0.5], ["Ti", "2r", 0, 0.5, 0.2423], ["Ru", "1f", 0.5, 0.5, 0], ["Ru", "2s", 0.5, 0, 0.2515], ["Pt", "1h", 0.5, 0.5, 0.5]], "relaxed_in": "r²SCAN", "starting_structure": "a calculated one from the Alexandria database"}, "ground_state": {"method": "r²SCAN", "program": "dft", "energy_above_hull_meV_per_atom": 67, "magnetic_order": "none"}, "notes_on_the_results": {"notes": ["By Löwdin's projections in the DFT code, Pt's d orbitals hold 8.90 electrons, and dxy + dx²−y² − (dxz + dyz)/2 − dz² is −0.07, with z along the axis of Vzz. These counts move charge from anions to cations, so they compare only between sites with like neighbours, and to about 0.03 electron. A positive imbalance makes Vzz more positive, but uneven p orbitals, which aren't counted, often outweigh it.", "The gradient at Pt is what is left of large parts that cancel.", "At Ti1, Ti2, Ti3, Ru1 and Ru2, a coarser mesh of k-points may change the gradient by up to a quarter, or by 0.04 × 10²¹ V/m² where it is small."]}, "run_times": {"this_property": ["r²SCAN single point with electric field gradients (8 atoms, 3,328 k-points): 4.7 min on 4 vCPUs (Intel Xeon).", "r²SCAN single point with electric field gradients on a coarser k-mesh as a check (8 atoms, 1,584 k-points): 69 s on 4 vCPUs (Intel Xeon).", "r²SCAN single point (8 atoms, 704 k-points): 25 s on 4 vCPUs (AMD EPYC).", "Together these used 25 vCPU-minutes."]}}